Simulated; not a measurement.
{"material": "amorphous Hf₀.₈Ti₀.₂O₁.₂₂N₀.₅₂ on 4H-SiC", "family": "amorphous insulators on GaN and silicon carbide", "design": {"channel": "4H-SiC", "host": "Hf", "guest": "Ti", "share": 0.2, "nitrogen": 0.3}, "what": "one periodic stack of amorphous Hf₀.₈Ti₀.₂O₁.₂₂N₀.₅₂ and 4H-SiC(0001), with two interfaces", "formula": "Hf29Ti7C120H24N22O51Si120", "method": "Quenched from the melt with the learned potential PET-MAD, and partly relaxed in r²SCAN with the channel's inner planes held. The barriers use this stack's line-up, HSE06 edges for the channel, and dielectric-dependent PBE0 edges for the vibrating glass. The channel is two mirrored halves, whose backs are capped with hydrogen and face each other across a gap.", "check_against_measurements": {"summary": "Barriers for holes were compared with 18 photoemission values from three groups, mostly of simple oxides on GaN. A change of insulator within one group's values was 0.63 eV off, against 1.03 eV for predicting no change, but among the metal oxides alone it was hardly better than predicting no change. Barriers for electrons failed the same check (1.6 eV off, no better than no change), and oxynitrides, the interface's own dipole and the other properties are unchecked.", "properties": {"barrier for holes": {"bar": "missed, with an error in a change of 0.63 eV, where 0.5 was allowed and predicting no change gives 1.03", "least_change_taken_as_resolved": "0.65 eV"}}, "failed": {"barrier for electrons": "an error in a change of 1.63 eV, against a bar of 0.50 and 1.60 for predicting no change"}}, "known_limit": "Against 12 measured cases on GaN and SiC, ten of this method's conduction edges were within about 0.8 eV, as often high as low. MgO's was about 3 eV too low, and that of an oxide of Al and Ti 1.5 eV too high. So a change in the barrier for electrons between insulators was no better than predicting none.", "caveats": ["By our own rule, a cell is partly crystallised if its cations' strongest Bragg peak is over half a perfect crystal's. Glassy ones have 0.15 to 0.4 of it, and some lie between.", "The hybrid's gaps of these glasses can miss those of real films by about 2 eV either way. Silica's is 9.9 eV against a measured 8.9 (Afanas'ev and Stesmans, 2000), and MgO's barriers on GaN are 2.3 eV for holes and 0.1 for electrons, against a measured 1.2 and 2.8 (Supardan and colleagues, 2019)."], "against_photoemission": "This very pair wasn't compared. In the check's HfO₂ on 4H-SiC, the insulator's conduction edge over the channel's valence edge is 0.23 eV above one group's measured value, and the barrier for holes is 0.57 eV above one group's measured value. Nitrogen moves the valence edge, and this design may miss by another amount.", "quench_ps": 13.8, "partly_crystallised": false, "strongest_bragg_peak_of_the_cations": 0.494, "barriers_ev": {"electrons": -0.175, "holes": 1.031}, "r2scan_gap_at_one_k_point_ev": 1.844, "largest_force_left_ev_angstrom": 0.871, "structure_from_learned_potential": {"lattice_angstrom": [[9.228, 5.328, 0.0], [-9.228, 5.328, 0.0], [0.0, 0.0, 43.547]], "sites_fractional": [["Si", 0.0041, 0.5081, 0.6294], ["Si", 0.1715, 0.8395, 0.6303], ["Si", 0.005, 0.0056, 0.6308], ["Si", 0.1681, 0.3389, 0.6292], ["Si", 0.3358, 0.6714, 0.6286], ["Si", 0.3366, 0.1731, 0.6295], ["Si", 0.5015, 0.5041, 0.6288], ["Si", 0.666, 0.837, 0.6291], ["Si", 0.5038, 0.0074, 0.6301], ["Si", 0.6692, 0.3382, 0.629], ["Si", 0.835, 0.6757, 0.6315], ["Si", 0.8359, 0.1711, 0.6294], ["C", 0.1692, 0.6728, 0.6148], ["C", 0.336, 0.0051, 0.6156], ["C", 0.1689, 0.1712, 0.6152], ["C", 0.335, 0.5041, 0.6148], ["C", 0.5012, 0.8398, 0.6151], ["C", 0.5027, 0.3372, 0.6147], ["C", 0.6687, 0.671, 0.6148], ["C", 0.8371, 0.0038, 0.616], ["C", 0.6693, 0.1716, 0.6149], ["C", 0.8355, 0.5068, 0.6161], ["C", 0.0037, 0.8384, 0.6163], ["C", 0.0016, 0.3393, 0.6153], ["Si", 0.1669, 0.6679, 0.5715], ["Si", 0.3336, 0.0006, 0.5719], ["Si", 0.1668, 0.167, 0.5717], ["Si", 0.3336, 0.5005, 0.5715], ["Si", 0.5001, 0.8345, 0.5716], ["Si", 0.5004, 0.3337, 0.5714], ["Si", 0.6673, 0.6673, 0.5717], ["Si", 0.8343, 0.0005, 0.572], ["Si", 0.6668, 0.1673, 0.5715], ["Si", 0.8335, 0.5014, 0.572], ["Si", 0.0005, 0.8341, 0.5722], ["Si", 0.0002, 0.3345, 0.5717], ["C", 0.1667, 0.5, 0.5572], ["C", 0.3333, 0.8333, 0.5572], ["C", 0.1667, 1.0, 0.5572], ["C", 0.3333, 0.3333, 0.5572], ["C", 0.5, 0.6667, 0.5572], ["C", 0.5, 0.1667, 0.5572], ["C", 0.6667, 0.5, 0.5572], ["C", 0.8333, 0.8333, 0.5572], ["C", 0.6667, 1.0, 0.5572], ["C", 0.8333, 0.3333, 0.5572], ["C", 0.0, 0.6667, 0.5572], ["C", 0.0, 0.1667, 0.5572], ["Si", 0.1667, 0.5, 0.5137], ["Si", 0.3333, 0.8333, 0.5137], ["Si", 0.1667, 1.0, 0.5137], ["Si", 0.3333, 0.3333, 0.5137], ["Si", 0.5, 0.6667, 0.5137], ["Si", 0.5, 0.1667, 0.5137], ["Si", 0.6667, 0.5, 0.5137], ["Si", 0.8333, 0.8333, 0.5137], ["Si", 0.6667, 1.0, 0.5137], ["Si", 0.8333, 0.3333, 0.5137], ["Si", 0.0, 0.6667, 0.5137], ["Si", 0.0, 0.1667, 0.5137], ["C", 0.1667, 0.6667, 0.4992], ["C", 0.3333, 0.0, 0.4992], ["C", 0.1667, 0.1667, 0.4992], ["C", 0.3333, 0.5, 0.4992], ["C", 0.5, 0.8333, 0.4992], ["C", 0.5, 0.3333, 0.4992], ["C", 0.6667, 0.6667, 0.4992], ["C", 0.8333, 0.0, 0.4992], ["C", 0.6667, 0.1667, 0.4992], ["C", 0.8333, 0.5, 0.4992], ["C", 0.0, 0.8333, 0.4992], ["C", 0.0, 0.3333, 0.4992], ["Si", 0.1667, 0.6667, 0.4558], ["Si", 0.3333, 0.0, 0.4558], ["Si", 0.1667, 0.1667, 0.4558], ["Si", 0.3333, 0.5, 0.4558], ["Si", 0.5, 0.8333, 0.4558], ["Si", 0.5, 0.3333, 0.4558], ["Si", 0.6667, 0.6667, 0.4558], ["Si", 0.8333, 0.0, 0.4558], ["Si", 0.6667, 0.1667, 0.4558], ["Si", 0.8333, 0.5, 0.4558], ["Si", 0.0, 0.8333, 0.4558], ["Si", 0.0, 0.3333, 0.4558], ["C", 1.0, 0.5, 0.4415], ["C", 0.1667, 0.8333, 0.4415], ["C", 0.0, 0.0, 0.4415], ["C", 0.1667, 0.3333, 0.4415], ["C", 0.3333, 0.6667, 0.4415], ["C", 0.3333, 0.1667, 0.4415], ["C", 0.5, 0.5, 0.4415], ["C", 0.6667, 0.8333, 0.4415], ["C", 0.5, 1.0, 0.4415], ["C", 0.6667, 0.3333, 0.4415], ["C", 0.8333, 0.6667, 0.4415], ["C", 0.8333, 0.1667, 0.4415], ["Si", 1.0, 0.5, 0.398], ["Si", 0.1667, 0.8333, 0.398], ["Si", 0.0, 0.0, 0.398], ["Si", 0.1667, 0.3333, 0.398], ["Si", 0.3333, 0.6667, 0.398], ["Si", 0.3333, 0.1667, 0.398], ["Si", 0.5, 0.5, 0.398], ["Si", 0.6667, 0.8333, 0.398], ["Si", 0.5, 1.0, 0.398], ["Si", 0.6667, 0.3333, 0.398], ["Si", 0.8333, 0.6667, 0.398], ["Si", 0.8333, 0.1667, 0.398], ["C", 0.1667, 0.6667, 0.3835], ["C", 0.3333, 0.0, 0.3835], ["C", 0.1667, 0.1667, 0.3835], ["C", 0.3333, 0.5, 0.3835], ["C", 0.5, 0.8333, 0.3835], ["C", 0.5, 0.3333, 0.3835], ["C", 0.6667, 0.6667, 0.3835], ["C", 0.8333, 0.0, 0.3835], ["C", 0.6667, 0.1667, 0.3835], ["C", 0.8333, 0.5, 0.3835], ["C", 0.0, 0.8333, 0.3835], ["C", 0.0, 0.3333, 0.3835], ["H", 0.1667, 0.6667, 0.359], ["H", 0.3333, 0.0, 0.359], ["H", 0.1667, 0.1667, 0.359], ["H", 0.3333, 0.5, 0.359], ["H", 0.5, 0.8333, 0.359], ["H", 0.5, 0.3333, 0.359], ["H", 0.6667, 0.6667, 0.359], ["H", 0.8333, 0.0, 0.359], ["H", 0.6667, 0.1667, 0.359], ["H", 0.8333, 0.5, 0.359], ["H", 0.0, 0.8333, 0.359], ["H", 0.0, 0.3333, 0.359], ["Si", 0.996, 0.4955, 0.9987], ["Si", 0.161, 0.8288, 0.9983], ["Si", 0.9949, 0.9955, 0.0002], ["Si", 0.1669, 0.3308, 0.0007], ["Si", 0.3282, 0.664, 0.9998], ["Si", 0.3302, 0.1623, 0.0014], ["Si", 0.5001, 0.5034, 0.9993], ["Si", 0.661, 0.8291, 0.9996], ["Si", 0.4958, 0.997, 0.9995], ["Si", 0.6629, 0.3321, 0.9997], ["Si", 0.8309, 0.6634, 0.999], ["Si", 0.8332, 0.1661, 0.002], ["C", 0.1613, 0.6633, 0.0139], ["C", 0.3291, 0.9952, 0.0142], ["C", 0.1635, 0.1627, 0.0144], ["C", 0.3321, 0.4992, 0.0142], ["C", 0.4958, 0.8307, 0.0143], ["C", 0.4969, 0.3327, 0.014], ["C", 0.6669, 0.6663, 0.0141], ["C", 0.8291, 0.9972, 0.0145], ["C", 0.6642, 0.1655, 0.014], ["C", 0.8308, 0.4974, 0.0137], ["C", 0.9966, 0.8297, 0.014], ["C", 0.9999, 0.3326, 0.0146], ["Si", 0.1655, 0.6662, 0.0574], ["Si", 0.3322, 0.9985, 0.0577], ["Si", 0.1661, 0.1659, 0.0579], ["Si", 0.3334, 0.5002, 0.0577], ["Si", 0.4991, 0.8328, 0.0576], ["Si", 0.4997, 0.3335, 0.0577], ["Si", 0.667, 0.6668, 0.0576], ["Si", 0.8325, 0.9992, 0.0579], ["Si", 0.6661, 0.1665, 0.0578], ["Si", 0.8332, 0.5, 0.0575], ["Si", 0.9994, 0.8324, 0.0575], ["Si", 0.0002, 0.3338, 0.058], ["C", 0.1667, 0.5, 0.0722], ["C", 0.3333, 0.8333, 0.0722], ["C", 0.1667, 1.0, 0.0722], ["C", 0.3333, 0.3333, 0.0722], ["C", 0.5, 0.6667, 0.0722], ["C", 0.5, 0.1667, 0.0722], ["C", 0.6667, 0.5, 0.0722], ["C", 0.8333, 0.8333, 0.0722], ["C", 0.6667, 1.0, 0.0722], ["C", 0.8333, 0.3333, 0.0722], ["C", 0.0, 0.6667, 0.0722], ["C", 0.0, 0.1667, 0.0722], ["Si", 0.1667, 0.5, 0.1156], ["Si", 0.3333, 0.8333, 0.1156], ["Si", 0.1667, 1.0, 0.1156], ["Si", 0.3333, 0.3333, 0.1156], ["Si", 0.5, 0.6667, 0.1156], ["Si", 0.5, 0.1667, 0.1156], ["Si", 0.6667, 0.5, 0.1156], ["Si", 0.8333, 0.8333, 0.1156], ["Si", 0.6667, 1.0, 0.1156], ["Si", 0.8333, 0.3333, 0.1156], ["Si", 0.0, 0.6667, 0.1156], ["Si", 0.0, 0.1667, 0.1156], ["C", 0.1667, 0.6667, 0.1301], ["C", 0.3333, 0.0, 0.1301], ["C", 0.1667, 0.1667, 0.1301], ["C", 0.3333, 0.5, 0.1301], ["C", 0.5, 0.8333, 0.1301], ["C", 0.5, 0.3333, 0.1301], ["C", 0.6667, 0.6667, 0.1301], ["C", 0.8333, 0.0, 0.1301], ["C", 0.6667, 0.1667, 0.1301], ["C", 0.8333, 0.5, 0.1301], ["C", 0.0, 0.8333, 0.1301], ["C", 0.0, 0.3333, 0.1301], ["Si", 0.1667, 0.6667, 0.1735], ["Si", 0.3333, 0.0, 0.1735], ["Si", 0.1667, 0.1667, 0.1735], ["Si", 0.3333, 0.5, 0.1735], ["Si", 0.5, 0.8333, 0.1735], ["Si", 0.5, 0.3333, 0.1735], ["Si", 0.6667, 0.6667, 0.1735], ["Si", 0.8333, 0.0, 0.1735], ["Si", 0.6667, 0.1667, 0.1735], ["Si", 0.8333, 0.5, 0.1735], ["Si", 0.0, 0.8333, 0.1735], ["Si", 0.0, 0.3333, 0.1735], ["C", 1.0, 0.5, 0.1878], ["C", 0.1667, 0.8333, 0.1878], ["C", 0.0, 0.0, 0.1878], ["C", 0.1667, 0.3333, 0.1878], ["C", 0.3333, 0.6667, 0.1878], ["C", 0.3333, 0.1667, 0.1878], ["C", 0.5, 0.5, 0.1878], ["C", 0.6667, 0.8333, 0.1878], ["C", 0.5, 1.0, 0.1878], ["C", 0.6667, 0.3333, 0.1878], ["C", 0.8333, 0.6667, 0.1878], ["C", 0.8333, 0.1667, 0.1878], ["Si", 1.0, 0.5, 0.2313], ["Si", 0.1667, 0.8333, 0.2313], ["Si", 0.0, 0.0, 0.2313], ["Si", 0.1667, 0.3333, 0.2313], ["Si", 0.3333, 0.6667, 0.2313], ["Si", 0.3333, 0.1667, 0.2313], ["Si", 0.5, 0.5, 0.2313], ["Si", 0.6667, 0.8333, 0.2313], ["Si", 0.5, 1.0, 0.2313], ["Si", 0.6667, 0.3333, 0.2313], ["Si", 0.8333, 0.6667, 0.2313], ["Si", 0.8333, 0.1667, 0.2313], ["C", 0.1667, 0.6667, 0.2458], ["C", 0.3333, 0.0, 0.2458], ["C", 0.1667, 0.1667, 0.2458], ["C", 0.3333, 0.5, 0.2458], ["C", 0.5, 0.8333, 0.2458], ["C", 0.5, 0.3333, 0.2458], ["C", 0.6667, 0.6667, 0.2458], ["C", 0.8333, 0.0, 0.2458], ["C", 0.6667, 0.1667, 0.2458], ["C", 0.8333, 0.5, 0.2458], ["C", 0.0, 0.8333, 0.2458], ["C", 0.0, 0.3333, 0.2458], ["H", 0.1667, 0.6667, 0.2703], ["H", 0.3333, 0.0, 0.2703], ["H", 0.1667, 0.1667, 0.2703], ["H", 0.3333, 0.5, 0.2703], ["H", 0.5, 0.8333, 0.2703], ["H", 0.5, 0.3333, 0.2703], ["H", 0.6667, 0.6667, 0.2703], ["H", 0.8333, 0.0, 0.2703], ["H", 0.6667, 0.1667, 0.2703], ["H", 0.8333, 0.5, 0.2703], ["H", 0.0, 0.8333, 0.2703], ["H", 0.0, 0.3333, 0.2703], ["N", 0.8412, 0.3481, 0.7212], ["N", 0.3214, 0.3238, 0.8981], ["Hf", 0.5046, 0.8231, 0.8129], ["Hf", 0.3468, 0.5045, 0.7539], ["N", 0.9793, 0.9254, 0.8623], ["Hf", 0.8086, 0.9534, 0.8702], ["O", 0.1613, 0.0049, 0.9117], ["Ti", 0.3107, 0.4627, 0.8702], ["O", 0.67, 0.8646, 0.7802], ["O", 0.1623, 0.3934, 0.7852], ["O", 0.0295, 0.083, 0.7926], ["Hf", 0.637, 0.6091, 0.8218], ["N", 0.3483, 0.3335, 0.7285], ["O", 0.6726, 0.3404, 0.6681], ["O", 0.3438, 0.8516, 0.7189], ["N", 0.9878, 0.4811, 0.9582], ["O", 0.0229, 0.0123, 0.6695], ["N", 0.5037, 0.4989, 0.6682], ["N", 0.4981, 0.0021, 0.9599], ["Hf", 0.4086, 0.0613, 0.8177], ["O", 0.3218, 0.1426, 0.85], ["N", 0.5058, 0.517, 0.9601], ["N", 0.1333, 0.303, 0.8511], ["O", 0.9587, 0.1429, 0.9013], ["O", 0.1618, 0.3214, 0.9631], ["Hf", 0.9929, 0.8522, 0.7038], ["O", 0.474, 0.1804, 0.907], ["Hf", 0.853, 0.9848, 0.7555], ["Hf", 0.527, 0.3265, 0.868], ["Hf", 0.9368, 0.7141, 0.8582], ["O", 0.7234, 0.5369, 0.8535], ["N", 0.3355, 0.6329, 0.8449], ["N", 0.8363, 0.6894, 0.6714], ["Hf", 0.1938, 0.094, 0.7627], ["O", 0.3975, 0.2055, 0.782], ["O", 0.3718, 0.6903, 0.7792], ["O", 0.4671, 0.6411, 0.9016], ["Hf", 0.1706, 0.2014, 0.6971], ["Hf", 0.14, 0.5746, 0.8192], ["O", 0.8395, 0.1673, 0.963], ["O", 0.6442, 0.7878, 0.8427], ["O", 0.9831, 0.9829, 0.9629], ["Hf", 0.1656, 0.6515, 0.9341], ["O", 0.3016, 0.8236, 0.9059], ["Hf", 0.4994, 0.8632, 0.7466], ["Hf", 0.445, 0.3354, 0.9344], ["O", 0.3254, 0.6689, 0.666], ["N", 0.6025, 0.2365, 0.8362], ["Hf", 0.9779, 0.8446, 0.932], ["Ti", 0.9495, 0.293, 0.8684], ["Hf", 0.1602, 0.129, 0.8752], ["Ti", 0.7705, 0.2854, 0.8152], ["Ti", 0.0193, 0.2268, 0.8118], ["O", 0.0355, 0.1538, 0.7339], ["Hf", 0.8102, 0.4658, 0.9295], ["Hf", 0.1927, 0.6647, 0.697], ["Hf", 0.9935, 0.4029, 0.7544], ["O", 0.1414, 0.4762, 0.9046], ["Hf", 0.4324, 0.7954, 0.8781], ["N", 0.3409, 0.1789, 0.6697], ["Hf", 0.6981, 0.166, 0.6989], ["O", 0.1615, 0.3321, 0.6666], ["O", 0.5096, 0.027, 0.6682], ["N", 0.843, 0.1328, 0.8424], ["O", 0.9871, 0.8842, 0.7559], ["O", 0.8482, 0.719, 0.8114], ["O", 0.4953, 0.9784, 0.7835], ["N", 0.6491, 0.8262, 0.9599], ["N", 0.4547, 0.9307, 0.8437], ["O", 0.8333, 0.6591, 0.9603], ["O", 0.9667, 0.6587, 0.9056], ["Hf", 0.6435, 0.6821, 0.6953], ["O", 0.6515, 0.8271, 0.6661], ["O", 0.3343, 0.1585, 0.963], ["O", 0.0123, 0.528, 0.6675], ["O", 0.81, 0.8515, 0.7187], ["O", 0.8279, 0.1697, 0.6666], ["O", 0.016, 0.6798, 0.717], ["O", 0.1832, 0.5111, 0.7275], ["O", 0.6319, 0.4634, 0.9093], ["O", 0.6925, 0.0192, 0.7295], ["O", 0.5138, 0.1808, 0.7188], ["O", 0.7298, 0.3764, 0.7826], ["O", 0.1832, 0.8463, 0.6693], ["Hf", 0.6677, 0.0048, 0.9401], ["Hf", 0.8353, 0.5098, 0.6969], ["N", 0.1998, 0.0244, 0.7187], ["O", 0.4938, 0.6777, 0.7278], ["O", 0.7881, 0.7972, 0.9088], ["N", 0.9456, 0.4147, 0.8374], ["Hf", 0.3382, 0.0021, 0.9319], ["Hf", 0.016, 0.3093, 0.9338], ["Hf", 0.0283, 0.7585, 0.7884], ["O", 0.8748, 0.2203, 0.7829], ["O", 0.66, 0.3404, 0.9617], ["O", 0.4572, 0.4534, 0.846], ["N", 0.1542, 0.825, 0.9581], ["N", 0.6564, 0.4979, 0.7197], ["Hf", 0.5671, 0.362, 0.7588], ["O", 0.635, 0.9467, 0.8966], ["O", 0.2153, 0.9498, 0.7897], ["O", 0.8459, 0.3225, 0.906], ["Ti", 0.4955, 0.3579, 0.6935], ["Ti", 0.6062, 0.6721, 0.9311], ["Ti", 0.351, 0.0326, 0.6954], ["N", 0.0972, 0.7299, 0.8328], ["N", 0.0459, 0.5844, 0.7777], ["O", 0.3111, 0.6594, 0.9623], ["O", 0.5293, 0.5138, 0.781]]}, "structure_after_r2scan": {"lattice_angstrom": [[9.228, 5.328, 0.0], [-9.228, 5.328, 0.0], [0.0, 0.0, 43.547]], "sites_fractional": [["Si", 0.0017, 0.5039, 0.6293], ["Si", 0.1684, 0.836, 0.6301], ["Si", 0.0026, 0.0028, 0.6308], ["Si", 0.1664, 0.3353, 0.6292], ["Si", 0.3333, 0.6681, 0.6286], ["Si", 0.3333, 0.1691, 0.6295], ["Si", 0.499, 0.5014, 0.6283], ["Si", 0.6638, 0.8336, 0.629], ["Si", 0.501, 0.0038, 0.6298], ["Si", 0.6671, 0.3346, 0.6286], ["Si", 0.8329, 0.6716, 0.6314], ["Si", 0.8333, 0.1679, 0.6294], ["C", 0.1669, 0.6698, 0.6149], ["C", 0.3335, 0.0017, 0.6155], ["C", 0.1666, 0.1683, 0.6151], ["C", 0.3325, 0.5014, 0.6145], ["C", 0.4992, 0.8367, 0.615], ["C", 0.5005, 0.334, 0.6146], ["C", 0.6671, 0.6686, 0.6146], ["C", 0.8348, 0.0011, 0.616], ["C", 0.6671, 0.1684, 0.6148], ["C", 0.8337, 0.5032, 0.6159], ["C", 0.0015, 0.8358, 0.6162], ["C", 0.9999, 0.3359, 0.6154], ["Si", 0.1665, 0.6674, 0.5715], ["Si", 0.3332, 0.0, 0.5718], ["Si", 0.1665, 0.1665, 0.5717], ["Si", 0.3331, 0.5001, 0.5714], ["Si", 0.4997, 0.8341, 0.5716], ["Si", 0.5, 0.3331, 0.5714], ["Si", 0.6671, 0.6669, 0.5716], ["Si", 0.8339, 1.0, 0.5721], ["Si", 0.6665, 0.1668, 0.5715], ["Si", 0.8333, 0.5007, 0.572], ["Si", 0.0002, 0.8337, 0.5722], ["Si", 0.9999, 0.3338, 0.5718], ["C", 0.1667, 0.5, 0.5572], ["C", 0.3333, 0.8333, 0.5572], ["C", 0.1667, 1.0, 0.5572], ["C", 0.3333, 0.3333, 0.5572], ["C", 0.5, 0.6667, 0.5572], ["C", 0.5, 0.1667, 0.5572], ["C", 0.6667, 0.5, 0.5572], ["C", 0.8333, 0.8333, 0.5572], ["C", 0.6667, 1.0, 0.5572], ["C", 0.8333, 0.3333, 0.5572], ["C", 0.0, 0.6667, 0.5572], ["C", 0.0, 0.1667, 0.5572], ["Si", 0.1667, 0.5, 0.5137], ["Si", 0.3333, 0.8333, 0.5137], ["Si", 0.1667, 1.0, 0.5137], ["Si", 0.3333, 0.3333, 0.5137], ["Si", 0.5, 0.6667, 0.5137], ["Si", 0.5, 0.1667, 0.5137], ["Si", 0.6667, 0.5, 0.5137], ["Si", 0.8333, 0.8333, 0.5137], ["Si", 0.6667, 1.0, 0.5137], ["Si", 0.8333, 0.3333, 0.5137], ["Si", 0.0, 0.6667, 0.5137], ["Si", 0.0, 0.1667, 0.5137], ["C", 0.1667, 0.6667, 0.4992], ["C", 0.3333, 0.0, 0.4992], ["C", 0.1667, 0.1667, 0.4992], ["C", 0.3333, 0.5, 0.4992], ["C", 0.5, 0.8333, 0.4992], ["C", 0.5, 0.3333, 0.4992], ["C", 0.6667, 0.6667, 0.4992], ["C", 0.8333, 0.0, 0.4992], ["C", 0.6667, 0.1667, 0.4992], ["C", 0.8333, 0.5, 0.4992], ["C", 0.0, 0.8333, 0.4992], ["C", 0.0, 0.3333, 0.4992], ["Si", 0.1667, 0.6667, 0.4558], ["Si", 0.3333, 0.0, 0.4558], ["Si", 0.1667, 0.1667, 0.4558], ["Si", 0.3333, 0.5, 0.4558], ["Si", 0.5, 0.8333, 0.4558], ["Si", 0.5, 0.3333, 0.4558], ["Si", 0.6667, 0.6667, 0.4558], ["Si", 0.8333, 0.0, 0.4558], ["Si", 0.6667, 0.1667, 0.4558], ["Si", 0.8333, 0.5, 0.4558], ["Si", 0.0, 0.8333, 0.4558], ["Si", 0.0, 0.3333, 0.4558], ["C", 1.0, 0.5, 0.4415], ["C", 0.1667, 0.8333, 0.4415], ["C", 0.0, 0.0, 0.4415], ["C", 0.1667, 0.3333, 0.4415], ["C", 0.3333, 0.6667, 0.4415], ["C", 0.3333, 0.1667, 0.4415], ["C", 0.5, 0.5, 0.4415], ["C", 0.6667, 0.8333, 0.4415], ["C", 0.5, 1.0, 0.4415], ["C", 0.6667, 0.3333, 0.4415], ["C", 0.8333, 0.6667, 0.4415], ["C", 0.8333, 0.1667, 0.4415], ["Si", 1.0, 0.5, 0.398], ["Si", 0.1667, 0.8333, 0.398], ["Si", 0.0, 0.0, 0.398], ["Si", 0.1667, 0.3333, 0.398], ["Si", 0.3333, 0.6667, 0.398], ["Si", 0.3333, 0.1667, 0.398], ["Si", 0.5, 0.5, 0.398], ["Si", 0.6667, 0.8333, 0.398], ["Si", 0.5, 1.0, 0.398], ["Si", 0.6667, 0.3333, 0.398], ["Si", 0.8333, 0.6667, 0.398], ["Si", 0.8333, 0.1667, 0.398], ["C", 0.1667, 0.6667, 0.3835], ["C", 0.3333, 0.0, 0.3835], ["C", 0.1667, 0.1667, 0.3835], ["C", 0.3333, 0.5, 0.3835], ["C", 0.5, 0.8333, 0.3835], ["C", 0.5, 0.3333, 0.3835], ["C", 0.6667, 0.6667, 0.3835], ["C", 0.8333, 0.0, 0.3835], ["C", 0.6667, 0.1667, 0.3835], ["C", 0.8333, 0.5, 0.3835], ["C", 0.0, 0.8333, 0.3835], ["C", 0.0, 0.3333, 0.3835], ["H", 0.1667, 0.6667, 0.359], ["H", 0.3333, 0.0, 0.359], ["H", 0.1667, 0.1667, 0.359], ["H", 0.3333, 0.5, 0.359], ["H", 0.5, 0.8333, 0.359], ["H", 0.5, 0.3333, 0.359], ["H", 0.6667, 0.6667, 0.359], ["H", 0.8333, 0.0, 0.359], ["H", 0.6667, 0.1667, 0.359], ["H", 0.8333, 0.5, 0.359], ["H", 0.0, 0.8333, 0.359], ["H", 0.0, 0.3333, 0.359], ["Si", 0.997, 0.492, 0.9991], ["Si", 0.162, 0.8264, 0.9981], ["Si", 0.9952, 0.9912, 0.9994], ["Si", 0.1695, 0.3286, 0.0012], ["Si", 0.3302, 0.6623, 1.0], ["Si", 0.3323, 0.161, 0.0008], ["Si", 0.5022, 0.502, 0.9987], ["Si", 0.6629, 0.8301, 0.9995], ["Si", 0.4986, 0.9956, 0.9994], ["Si", 0.6641, 0.3303, 0.9999], ["Si", 0.834, 0.661, 0.9985], ["Si", 0.8348, 0.1635, 0.0019], ["C", 0.163, 0.6614, 0.0138], ["C", 0.3309, 0.9942, 0.0138], ["C", 0.1645, 0.1594, 0.0141], ["C", 0.3345, 0.4981, 0.0142], ["C", 0.497, 0.8292, 0.0144], ["C", 0.4982, 0.3316, 0.0138], ["C", 0.669, 0.6658, 0.0134], ["C", 0.8314, 0.9957, 0.0145], ["C", 0.6663, 0.1644, 0.014], ["C", 0.8319, 0.4952, 0.0139], ["C", 0.9981, 0.8276, 0.014], ["C", 0.0015, 0.3297, 0.0147], ["Si", 0.1656, 0.6658, 0.0574], ["Si", 0.3325, 0.9983, 0.0575], ["Si", 0.166, 0.1649, 0.0577], ["Si", 0.3339, 0.5, 0.0577], ["Si", 0.4992, 0.8326, 0.0576], ["Si", 0.4997, 0.3335, 0.0575], ["Si", 0.6673, 0.6667, 0.0573], ["Si", 0.8328, 0.9988, 0.0578], ["Si", 0.6664, 0.1663, 0.0577], ["Si", 0.8333, 0.4995, 0.0575], ["Si", 0.9996, 0.832, 0.0574], ["Si", 0.0003, 0.3332, 0.058], ["C", 0.1667, 0.5, 0.0722], ["C", 0.3333, 0.8333, 0.0722], ["C", 0.1667, 1.0, 0.0722], ["C", 0.3333, 0.3333, 0.0722], ["C", 0.5, 0.6667, 0.0722], ["C", 0.5, 0.1667, 0.0722], ["C", 0.6667, 0.5, 0.0722], ["C", 0.8333, 0.8333, 0.0722], ["C", 0.6667, 1.0, 0.0722], ["C", 0.8333, 0.3333, 0.0722], ["C", 0.0, 0.6667, 0.0722], ["C", 0.0, 0.1667, 0.0722], ["Si", 0.1667, 0.5, 0.1156], ["Si", 0.3333, 0.8333, 0.1156], ["Si", 0.1667, 1.0, 0.1156], ["Si", 0.3333, 0.3333, 0.1156], ["Si", 0.5, 0.6667, 0.1156], ["Si", 0.5, 0.1667, 0.1156], ["Si", 0.6667, 0.5, 0.1156], ["Si", 0.8333, 0.8333, 0.1156], ["Si", 0.6667, 1.0, 0.1156], ["Si", 0.8333, 0.3333, 0.1156], ["Si", 0.0, 0.6667, 0.1156], ["Si", 0.0, 0.1667, 0.1156], ["C", 0.1667, 0.6667, 0.1301], ["C", 0.3333, 0.0, 0.1301], ["C", 0.1667, 0.1667, 0.1301], ["C", 0.3333, 0.5, 0.1301], ["C", 0.5, 0.8333, 0.1301], ["C", 0.5, 0.3333, 0.1301], ["C", 0.6667, 0.6667, 0.1301], ["C", 0.8333, 0.0, 0.1301], ["C", 0.6667, 0.1667, 0.1301], ["C", 0.8333, 0.5, 0.1301], ["C", 0.0, 0.8333, 0.1301], ["C", 0.0, 0.3333, 0.1301], ["Si", 0.1667, 0.6667, 0.1735], ["Si", 0.3333, 0.0, 0.1735], ["Si", 0.1667, 0.1667, 0.1735], ["Si", 0.3333, 0.5, 0.1735], ["Si", 0.5, 0.8333, 0.1735], ["Si", 0.5, 0.3333, 0.1735], ["Si", 0.6667, 0.6667, 0.1735], ["Si", 0.8333, 0.0, 0.1735], ["Si", 0.6667, 0.1667, 0.1735], ["Si", 0.8333, 0.5, 0.1735], ["Si", 0.0, 0.8333, 0.1735], ["Si", 0.0, 0.3333, 0.1735], ["C", 1.0, 0.5, 0.1878], ["C", 0.1667, 0.8333, 0.1878], ["C", 0.0, 0.0, 0.1878], ["C", 0.1667, 0.3333, 0.1878], ["C", 0.3333, 0.6667, 0.1878], ["C", 0.3333, 0.1667, 0.1878], ["C", 0.5, 0.5, 0.1878], ["C", 0.6667, 0.8333, 0.1878], ["C", 0.5, 1.0, 0.1878], ["C", 0.6667, 0.3333, 0.1878], ["C", 0.8333, 0.6667, 0.1878], ["C", 0.8333, 0.1667, 0.1878], ["Si", 1.0, 0.5, 0.2313], ["Si", 0.1667, 0.8333, 0.2313], ["Si", 0.0, 0.0, 0.2313], ["Si", 0.1667, 0.3333, 0.2313], ["Si", 0.3333, 0.6667, 0.2313], ["Si", 0.3333, 0.1667, 0.2313], ["Si", 0.5, 0.5, 0.2313], ["Si", 0.6667, 0.8333, 0.2313], ["Si", 0.5, 1.0, 0.2313], ["Si", 0.6667, 0.3333, 0.2313], ["Si", 0.8333, 0.6667, 0.2313], ["Si", 0.8333, 0.1667, 0.2313], ["C", 0.1667, 0.6667, 0.2458], ["C", 0.3333, 0.0, 0.2458], ["C", 0.1667, 0.1667, 0.2458], ["C", 0.3333, 0.5, 0.2458], ["C", 0.5, 0.8333, 0.2458], ["C", 0.5, 0.3333, 0.2458], ["C", 0.6667, 0.6667, 0.2458], ["C", 0.8333, 0.0, 0.2458], ["C", 0.6667, 0.1667, 0.2458], ["C", 0.8333, 0.5, 0.2458], ["C", 0.0, 0.8333, 0.2458], ["C", 0.0, 0.3333, 0.2458], ["H", 0.1667, 0.6667, 0.2703], ["H", 0.3333, 0.0, 0.2703], ["H", 0.1667, 0.1667, 0.2703], ["H", 0.3333, 0.5, 0.2703], ["H", 0.5, 0.8333, 0.2703], ["H", 0.5, 0.3333, 0.2703], ["H", 0.6667, 0.6667, 0.2703], ["H", 0.8333, 0.0, 0.2703], ["H", 0.6667, 0.1667, 0.2703], ["H", 0.8333, 0.5, 0.2703], ["H", 0.0, 0.8333, 0.2703], ["H", 0.0, 0.3333, 0.2703], ["N", 0.8234, 0.334, 0.7225], ["N", 0.3358, 0.3064, 0.8959], ["Hf", 0.5101, 0.7905, 0.8124], ["Hf", 0.3377, 0.4899, 0.7535], ["N", 0.9797, 0.889, 0.8682], ["Hf", 0.7923, 0.8953, 0.869], ["O", 0.1685, 0.0047, 0.9139], ["Ti", 0.3296, 0.4431, 0.8665], ["O", 0.6686, 0.8465, 0.7776], ["O", 0.1579, 0.3791, 0.7847], ["O", 0.0229, 0.0776, 0.7895], ["Hf", 0.6527, 0.5593, 0.816], ["N", 0.3438, 0.3212, 0.7282], ["O", 0.6674, 0.3347, 0.6676], ["O", 0.3388, 0.8425, 0.7186], ["N", 0.9899, 0.4737, 0.9589], ["O", 0.0196, 0.0074, 0.6693], ["N", 0.4986, 0.4951, 0.6674], ["N", 0.5044, 0.0006, 0.9599], ["Hf", 0.4168, 0.034, 0.8169], ["O", 0.3258, 0.1125, 0.8503], ["N", 0.5141, 0.5151, 0.9589], ["N", 0.1452, 0.2828, 0.8501], ["O", 0.982, 0.144, 0.9032], ["O", 0.1726, 0.321, 0.9638], ["Hf", 0.992, 0.8409, 0.7024], ["O", 0.481, 0.1586, 0.9068], ["Hf", 0.8511, 0.9696, 0.7544], ["Hf", 0.5317, 0.2938, 0.8676], ["Hf", 0.9486, 0.6856, 0.8577], ["O", 0.748, 0.4911, 0.8489], ["N", 0.3436, 0.6114, 0.8431], ["N", 0.8336, 0.6805, 0.6711], ["Hf", 0.1905, 0.0684, 0.7651], ["O", 0.3974, 0.1822, 0.7817], ["O", 0.3608, 0.6719, 0.7792], ["O", 0.4605, 0.6195, 0.8998], ["Hf", 0.1599, 0.1956, 0.6982], ["Hf", 0.1491, 0.5459, 0.8163], ["O", 0.8424, 0.1611, 0.9633], ["O", 0.6536, 0.7457, 0.8387], ["O", 0.9802, 0.9702, 0.9622], ["Hf", 0.1661, 0.6424, 0.9347], ["O", 0.2999, 0.8142, 0.9057], ["Hf", 0.4944, 0.8483, 0.7459], ["Hf", 0.4604, 0.3318, 0.9335], ["O", 0.3215, 0.6636, 0.6658], ["N", 0.6116, 0.2116, 0.8333], ["Hf", 0.9788, 0.8357, 0.9302], ["Ti", 0.9385, 0.253, 0.871], ["Hf", 0.1645, 0.1111, 0.8751], ["Ti", 0.7826, 0.325, 0.8138], ["Ti", 0.0041, 0.2091, 0.8146], ["O", 0.0087, 0.1604, 0.7317], ["Hf", 0.8152, 0.4534, 0.9297], ["Hf", 0.1878, 0.6538, 0.6971], ["Hf", 0.985, 0.3683, 0.7522], ["O", 0.1401, 0.4706, 0.9067], ["Hf", 0.4219, 0.7721, 0.8781], ["N", 0.3347, 0.1706, 0.6696], ["Hf", 0.6878, 0.1508, 0.6987], ["O", 0.1619, 0.3271, 0.6666], ["O", 0.504, 0.0209, 0.6679], ["N", 0.8588, 0.0905, 0.8457], ["O", 0.9848, 0.8677, 0.7564], ["O", 0.8636, 0.7102, 0.8129], ["O", 0.4923, 0.9536, 0.7834], ["N", 0.6521, 0.8371, 0.9597], ["N", 0.47, 0.9072, 0.8428], ["O", 0.8421, 0.6518, 0.9602], ["O", 0.9728, 0.6417, 0.9059], ["Hf", 0.638, 0.675, 0.695], ["O", 0.6485, 0.8217, 0.666], ["O", 0.3429, 0.1589, 0.9625], ["O", 0.0073, 0.5201, 0.6675], ["O", 0.8108, 0.84, 0.7178], ["O", 0.8231, 0.1663, 0.6666], ["O", 0.0116, 0.6689, 0.7174], ["O", 0.1764, 0.4974, 0.7261], ["O", 0.6409, 0.4356, 0.906], ["O", 0.684, 0.0043, 0.7284], ["O", 0.5052, 0.1697, 0.7184], ["O", 0.7076, 0.4164, 0.7871], ["O", 0.1766, 0.8405, 0.6693], ["Hf", 0.6717, 0.0134, 0.9377], ["Hf", 0.8292, 0.4983, 0.697], ["N", 0.1912, 0.0187, 0.7189], ["O", 0.4868, 0.6651, 0.727], ["O", 0.7741, 0.7679, 0.9103], ["N", 0.9629, 0.3793, 0.8376], ["Hf", 0.3376, 0.9917, 0.9329], ["Hf", 0.0261, 0.3029, 0.935], ["Hf", 0.0269, 0.7305, 0.787], ["O", 0.8542, 0.2216, 0.7868], ["O", 0.66, 0.3374, 0.9618], ["O", 0.4783, 0.432, 0.8443], ["N", 0.1546, 0.8184, 0.958], ["N", 0.6477, 0.4881, 0.7179], ["Hf", 0.5479, 0.3446, 0.7554], ["O", 0.6312, 0.9135, 0.8967], ["O", 0.2148, 0.9235, 0.7892], ["O", 0.8361, 0.2917, 0.9078], ["Ti", 0.4898, 0.3516, 0.6912], ["Ti", 0.5942, 0.6783, 0.9323], ["Ti", 0.3416, 0.024, 0.6957], ["N", 0.1048, 0.7034, 0.8307], ["N", 0.0212, 0.5407, 0.7778], ["O", 0.318, 0.6563, 0.9623], ["O", 0.5112, 0.4964, 0.7788]]}, "definitions": "The barrier for holes is the channel's valence edge less the insulator's, and that for electrons is the insulator's conduction edge less the channel's. By our own rule, the glass's valence edge passes over one filled level for every 20 anions, which in oxides usually puts it 0.2 to 0.7 eV under the highest, and with nitrogen can put it further. Its conduction edge passes over up to as many empty levels that are spread over fewer than ten atoms.", "run_times": ["r²SCAN and HSE06 on the channel's crystal (8 atoms): 8 s on 16 vCPUs (Intel Xeon).", "melt, quench and vibrations of the glass with PET-MAD, 6 runs (104 atoms): 1,511 to 1,883 s each on 4 vCPUs (AMD EPYC).", "r²SCAN relaxation of the glass in the DFT code, 6 runs (104 atoms): 272 to 624 s each on 16 vCPUs (AMD EPYC, Intel Xeon).", "levels of the glass in the DFT code, once with HSE06 and twice with dielectric-dependent PBE0, 6 runs (104 atoms): 432 to 703 s each on 16 vCPUs (AMD EPYC, Intel Xeon).", "melt and quench of the insulator on the channel with PET-MAD, 10 runs (277 atoms): 632 to 1,526 s each on 16 vCPUs (AMD EPYC, Intel Xeon).", "r²SCAN relaxation of the stack in the DFT code, 10 runs (373 atoms): 254 to 580 s each on 16 vCPUs (AMD EPYC, Intel Xeon)."]}